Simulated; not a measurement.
{"formula": "Ag3Sn4Te8", "space_group": "C2/m", "property": "Bader charges", "method": {"name": "r²SCAN+rVV10, with Bader's analysis of the density", "program": "our DFT code", "known_error": "In our tests on over 100 crystals, our DFT code's and VASP's mean charges of an element differed by 0.01 e in the median, and by about 0.3 e at most, in perchlorates, where our DFT code's match a calculation with all the electrons."}, "notes": ["Sites are numbered by element in the order of the structure's list, and are given only where an element's atoms differ by 0.05 e or more.", "A Bader charge is not an oxidation state: in a salt it's usually smaller, and in an alloy it also counts how the atoms share the space.", "Our own script averages the atoms' charges, and gives any maximum of the density on a bond between two like atoms of a non-metal or metalloid to those atoms.", "Electrons between the atoms, as in an electride, count as an atom's unless the density has a maximum there.", "The values leave out spin–orbit coupling."], "values": {"mean_charges_e": {"Ag": 0.21, "Sn": 0.76, "Te": -0.46}, "charges_of_unlike_sites_e": {"Sn1": 0.74, "Sn2": 0.84, "Sn3": 0.73, "Te1": -0.46, "Te2": -0.46, "Te3": -0.52, "Te4": -0.4}, "mean_basin_volumes_Å3": {"Ag": 20.6, "Sn": 22.4, "Te": 35.0}}, "structure": {"cell": {"a": 11.947, "b": 12.023, "c": 8.444, "beta": 134.71}, "sites": [["Ag", "2a", 0, 0, 0], ["Ag", "4e", 0.25, 0.25, 0], ["Sn", "2b", 0, 0.5, 0], ["Sn", "2d", 0, 0.5, 0.5], ["Sn", "4f", 0.25, 0.25, 0.5], ["Te", "4g", 0, 0.2461, 0], ["Te", "4h", 0, 0.2488, 0.5], ["Te", "4i", 0.2401, 0, 0.4906], ["Te", "4i", 0.2492, 0, 0.0062]], "relaxed_in": "r²SCAN+rVV10", "starting_structure": "a calculated one from the Alexandria database"}, "ground_state": {"method": "r²SCAN+rVV10", "program": "our DFT code", "energy_above_hull_meV_per_atom": 44, "magnetic_order": "none"}, "run_times": {"this_property": ["Our DFT code, r²SCAN+rVV10 single point with Bader charges (15 atoms, 192 k-points): 35 s on 16 vCPUs (Intel Xeon)."]}}